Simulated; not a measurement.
{"formula": "Mg3SiO4F2", "space_group": "Pnma", "property": "relaxed structure and formation energy", "method": {"name": "r²SCAN", "program": "dft", "known_error": "On oxides and halides in our tests, it missed measured formation enthalpies by 0.07 eV per atom and volumes by 1% on average."}, "notes": ["A learned potential took the relaxation's first steps, and DFT finished it. No distortion of lower symmetry was looked for, except any that an order of spins or orbitals brings, so the crystal may be unstable against one.", "The hull is built from a list of measured and predicted phases of these elements, in the same method. Most of those were relaxed by a learned potential and then loosely by DFT, which in a few left the potential's cell as it was.", "A label such as Mg1 counts that element's sites, in the structure's order.", "Our list of phases has no other structure of this formula, so none was compared.", "The gap in r²SCAN is typically 20 to 30% too narrow, by our tests."], "structure": {"cell": {"a": 10.248, "b": 8.718, "c": 4.707}, "sites": [["Mg", "4c", 0.0933, 0.25, 0.0065], ["Mg", "8d", 0.1328, 0.5698, 0.5101], ["Si", "4c", 0.2802, 0.25, 0.5806], ["O", "4c", 0.279, 0.25, 0.2379], ["O", "4c", 0.4261, 0.25, 0.7227], ["O", "8d", 0.2086, 0.103, 0.7326], ["F", "8d", 0.0332, 0.0846, 0.2733]], "relaxed_in": "r²SCAN", "before_relaxation": {"source": "a measured one from the Crystallography Open Database", "space_group": "Pnma", "cell": {"a": 10.268, "b": 8.694, "c": 4.65}, "sites": [["Mg", "4c", 0.0937, 0.25, 0.0068], ["Mg", "8d", 0.1333, 0.5703, 0.5103], ["Si", "4c", 0.2805, 0.25, 0.5807], ["O", "4c", 0.2794, 0.25, 0.243], ["O", "4c", 0.4264, 0.25, 0.7268], ["O", "8d", 0.2094, 0.1046, 0.7312], ["F", "8d", 0.0327, 0.0835, 0.2722]]}}, "values": {"formation_energy_eV_per_atom": -3.321, "energy_above_hull_meV_per_atom": 0, "cohesive_energy_eV_per_atom": 5.61, "band_gap_eV": 6.12, "gap_is_direct": true, "least_direct_gap_eV": 6.12, "density_g_per_cm3": 3.21, "volume_Å3_per_atom": 10.51, "magnetic_order": "none", "dimensions_of_bonding": 3, "is_polar": false, "nearest_neighbours_Å": {"Si–O": 1.61, "Mg–F": 1.99}, "neighbours": {"Mg1 and Mg2": "2 F at 1.99 to 2.02 Å and 4 O at 1.99 to 2.19 Å [MgF₂O₄ octahedron, angles 72 to 98°]", "Si": "4 O (1 at 1.61 and 3 at 1.64 Å) [SiO₄ tetrahedron, angles 103 to 116°]", "O1, O2 and O3": "1 Si at 1.61 to 1.64 Å and 3 Mg at 1.99 to 2.19 Å", "F": "3 Mg (1 at 1.99, 1 at 2.01 and 1 at 2.02 Å)"}, "shortest_distances_of_other_pairs_Å": {"Mg–Si": 2.71, "Mg–Mg": 2.98}, "lowest_mixture_of_other_formulas": [{"formula": "Mg5Si2O8F2", "space_group": "P2_1/c", "share_of_atoms": 0.85, "formation_energy_eV_per_atom": -3.224, "structure_is_from": "the Materials Project"}, {"formula": "MgF2", "space_group": "P4_2/mnm", "share_of_atoms": 0.15, "formation_energy_eV_per_atom": -3.835, "structure_is_from": "the Materials Project"}], "energy_above_that_mixture_meV_per_atom": -5}, "measured": ["Measured at an unlisted temperature: a = 10.268 Å, b = 8.694 Å and c = 4.650 Å (Zhen et al., New Journal of Chemistry, 2015; COD 7055095). The relaxed volume is 1.3% larger. In the measured cell, the relaxed fractional coordinates put every atom within 0.03 Å of its measured place.", "Measured: density 3.15 g/cm³ (norbergite).", "Measured: density 3.194 g/cm³ (fluor-norbergite, X-ray density).", "Measured: density 3.199 g/cm³ (norbergite, X-ray density, X-ray cell volume).", "Measured: volume 10.38 Å³/atom (296 K, diffraction)."], "notes_on_the_results": {"notes": ["The formation energy is relative to hcp Mg, diamond Si, O₂ molecules and F₂ molecules.", "The relaxed crystal is itself among the listed phases, one from the Materials Project, and the Materials Project or the COD lists a sample in its space group.", "No moments survive from a start with parallel spins.", "The band gap is direct, at Γ."]}, "run_times": {"relaxation_and_ground_state": ["The learned potential PET-MAD, first guess at the structure, which DFT may not use (40 atoms): 16 s on 4 vCPUs (Intel Xeon).", "r²SCAN single point (40 atoms, 24 k-points, spin-polarised): 48 s on 4 vCPUs (AMD EPYC).", "r²SCAN single point (40 atoms, 96 k-points): 11 s on 16 vCPUs (AMD EPYC).", "r²SCAN relaxation (40 atoms, 24 k-points, 6 steps): 50 s on 16 vCPUs (AMD EPYC).", "r²SCAN single point with band energies (40 atoms, 24 k-points, bands at 62 k-points): 16 s on 16 vCPUs (AMD EPYC).", "r²SCAN single point with band energies (40 atoms, 24 k-points, bands at 4 k-points): 27 s on 4 vCPUs (Intel Xeon 6975P-C).", "Together these used 27 vCPU-minutes."]}}